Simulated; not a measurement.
{"material": "amorphous SiO₂/largely crystalline HfO₂ with an oxide layer of 75% Mg and 25% Sr", "family": "dipole layers between amorphous silica and largely crystalline hafnia", "design": {"dopant": "Sr", "codopant": "Mg", "share": 75}, "added_cations_1e14_per_cm2": {"Mg": 5.44, "Sr": 1.81}, "method": "Learned potentials made this structure. NEP89 quenched the two films, and PET-MAD relaxed them, and then, with every mass set to 25 u, melted the middle of the stack at 5000 K, held it at 3200 K for 4.5 ps, cooled it to 1400 K in 9 ps and then to 100 K, and relaxed it. r²SCAN at 500 eV (PAW, Γ point, dipole correction) then relaxed it for up to 12 steps, towards 0.12 eV/Å. Atoms tagged 0 stayed where the potentials put them, and those tagged 2 moved as one body. The undoped stacks' and crystalline oxides' values were calculated beforehand in the DFT code, with the same PAW files. A threshold shift is the vacuum step of a blank, which is the same stack with a layer of HfO₂, less this stack's.", "check_against_measurements": "This method missed its check: for six elements, differences between mean shifts were 0.32 V off, where 0.25 was allowed and predicting no change gives 0.44. That supports a large change's direction, and not its size. The other quantities are unchecked. Measured with Sr alone, in other stacks: the most negative of five caps of unknown dose (Kirsch et al., Applied Physics Letters, 2008), whose shifts were 0.25 to 0.6 V in size (Sivasubramani et al., VLSI Symposium 2007).", "limits": "There is no silicon channel, gate metal or fixed charge, and the layer was put at the interface by hand. The potentials have no explicit long-range electrostatics. PET-MAD's energies favour large dipoles more than r²SCAN's do, so it probably exaggerates differences between layers. The slab's free faces can set its gap. The melt's height is fixed by an assumed volume for each oxide, which the added thickness mostly repeats.", "note": "This is one small glass. Its step scatters from glass to glass by 0.6 to 1.2 V, depending on the layer, so only the mean of many is a prediction. A state's shares are as the DFT code divides it among the atoms, and another division would give other shares.", "zero_of_the_shifts": "The blank only adds HfO₂ to HfO₂, which should shift nothing, yet its vacuum step lies 0.26 ± 0.05 V from that of the stack with no layer, for an unknown cause. So the zero of these shifts is unsure by about that much, and those from the blank were mostly more negative than the measured ones.", "threshold_shift_of_all_cells_V": {"mean": -0.595, "standard_error": 0.08, "cells": 128, "mean_from_the_stack_with_no_layer": -0.33}, "r2SCAN": {"vacuum_step_hafnia_less_silica_eV": -1.781, "slab_gap_eV": 3.756, "highest_filled_state_shares": {"O": 0.95, "Si": 0.04, "Hf": 0.0, "Sr": 0.01, "Mg": 0.0}, "lowest_empty_state_shares": {"O": 0.42, "Si": 0.0, "Hf": 0.57, "Sr": 0.0, "Mg": 0.0}, "threshold_shift_V": 0.831, "largest_force_left_eV_per_angstrom": 0.09, "dopants": {"Mg": {"effective_coordination_number": 4.02, "oxygen_bond_angstrom": 2.03, "share_of_its_oxygens_on_Si": 0.45, "share_of_its_oxygens_on_Hf": 0.8}, "Sr": {"effective_coordination_number": 5.43, "oxygen_bond_angstrom": 2.595, "share_of_its_oxygens_on_Si": 0.5, "share_of_its_oxygens_on_Hf": 0.67}}, "Si_O_Si_bridges": 41, "oxygens_on_one_Si": 14, "O_O_bonds": 0}, "structure_from_the_learned_potentials": {"cell_angstrom": [10.5, 10.5, 28.0], "elements": "O O O O Si O O Si O O O Si O O Si O O Si O O O O O O O O O O Si O Si O Si O O Si O Si O O O O Si O Si O O Si O O Si Si Si O O Si O O O O O Si Si O Si Si O Si Si Si O O O O O O O O O O Hf Hf Hf Hf Hf O Hf O O Hf Hf O O O O O O O O Hf O O O Hf Hf O Hf O O Hf Hf O Hf O O Hf O O O O O O Hf O O Hf Hf Hf O O Hf Hf Hf O Hf O O O O O O O O O Sr O Mg Mg O O O Mg Mg O Mg O Sr O O Mg", "tags": "0100001010110000100011001011011001110111011010101010100011111110001101102121212122212111221212222211221212211112222121111221121121112222111112211111111111111111", "positions_angstrom": [[1.927, 1.31, 7.52], [10.012, 6.643, 15.05], [3.949, 4.829, 5.748], [0.362, 1.265, 5.399], [1.901, 1.433, 5.887], [4.692, 8.739, 5.264], [6.26, 4.764, 10.304], [2.369, 4.428, 5.878], [0.678, 9.328, 12.08], [0.579, 6.617, 7.322], [2.757, 5.962, 10.277], [6.803, 4.639, 11.831], [9.398, 4.539, 7.1], [5.057, 4.369, 7.949], [8.849, 8.543, 5.944], [2.846, 0.21, 5.372], [2.852, 9.668, 13.725], [0.757, 1.27, 8.636], [10.086, 7.746, 5.223], [2.122, 8.178, 5.743], [1.731, 8.213, 9.898], [0.312, 6.067, 11.638], [7.41, 8.107, 5.311], [7.438, 3.297, 8.325], [3.541, 7.956, 11.805], [5.612, 6.641, 6.558], [5.41, 2.44, 9.742], [1.836, 7.237, 13.893], [5.364, 5.053, 6.518], [0.952, 1.589, 12.211], [6.248, 1.695, 13.097], [6.166, 9.104, 7.382], [8.04, 3.655, 6.848], [3.232, 1.627, 10.9], [0.368, 4.989, 9.423], [8.514, 8.108, 9.149], [9.86, 1.13, 7.831], [0.633, 9.269, 10.449], [1.874, 3.916, 11.46], [0.927, 2.497, 9.66], [2.357, 2.89, 5.325], [9.666, 8.984, 9.901], [9.185, 6.229, 11.308], [6.804, 4.389, 6.037], [1.762, 2.346, 11.057], [1.598, 4.3, 7.334], [8.708, 7.382, 12.316], [5.981, 8.136, 6.075], [7.086, 8.534, 9.691], [1.528, 5.65, 5.124], [4.745, 1.206, 10.5], [9.491, 1.085, 6.244], [6.052, 3.735, 9.067], [8.904, 10.156, 5.793], [3.611, 9.394, 7.57], [0.962, 7.053, 5.805], [5.21, 1.725, 14.36], [4.449, 7.915, 9.4], [8.822, 6.576, 9.752], [1.09, 0.094, 9.675], [6.589, 3.165, 12.492], [8.562, 6.0, 15.429], [3.134, 8.073, 13.387], [8.875, 8.168, 7.518], [4.966, 9.235, 8.461], [0.256, 5.11, 7.837], [6.075, 5.646, 12.818], [1.361, 5.232, 10.677], [3.306, 9.262, 5.971], [3.132, 7.539, 10.27], [4.936, 10.453, 9.522], [8.444, 2.309, 6.024], [2.597, 6.656, 22.814], [2.223, 6.405, 17.012], [2.593, 1.407, 22.817], [6.09, 9.732, 15.01], [6.095, 9.096, 22.873], [8.926, 3.057, 18.533], [4.342, 1.446, 20.863], [1.028, 2.023, 17.81], [9.596, 5.285, 21.343], [4.345, 2.699, 22.447], [0.846, 7.948, 22.445], [7.884, 1.221, 18.672], [7.844, 7.949, 22.444], [3.249, 7.72, 18.889], [1.351, 7.07, 18.778], [9.436, 0.104, 19.231], [7.844, 1.449, 20.862], [0.845, 2.698, 22.445], [0.387, 3.824, 18.661], [2.596, 9.097, 22.876], [9.936, 5.55, 19.206], [0.847, 4.17, 21.057], [0.841, 1.448, 20.861], [2.596, 3.848, 22.874], [9.594, 6.653, 22.815], [7.842, 6.698, 20.86], [4.89, 5.987, 16.32], [1.388, 5.833, 15.373], [6.093, 6.655, 22.815], [9.595, 3.844, 22.868], [2.252, 5.114, 19.229], [2.598, 0.035, 21.348], [5.626, 7.873, 15.836], [6.095, 1.406, 22.817], [6.095, 5.285, 21.344], [2.927, 0.182, 19.107], [6.304, 2.606, 18.682], [7.338, 4.345, 17.98], [1.262, 2.649, 15.849], [7.845, 9.422, 21.057], [6.095, 0.035, 21.347], [9.596, 9.093, 22.868], [6.096, 3.847, 22.871], [4.133, 0.069, 15.19], [4.343, 6.696, 20.858], [6.526, 3.811, 16.298], [7.764, 0.861, 16.742], [3.896, 9.034, 16.489], [5.968, 0.104, 19.226], [4.345, 4.17, 21.057], [4.345, 7.947, 22.445], [6.053, 8.236, 17.798], [7.28, 6.972, 15.058], [7.846, 2.699, 22.445], [4.417, 9.266, 18.438], [4.414, 1.909, 18.76], [4.345, 9.42, 21.058], [3.817, 3.58, 17.937], [0.921, 0.269, 13.681], [4.077, 5.544, 18.093], [9.597, 0.035, 21.345], [0.849, 9.421, 21.058], [2.596, 5.284, 21.344], [7.845, 4.171, 21.056], [7.708, 1.312, 13.689], [5.943, 5.35, 19.05], [10.357, 2.005, 14.66], [8.346, 5.865, 17.053], [2.271, 1.024, 15.197], [9.596, 1.403, 22.817], [0.844, 6.696, 20.86], [0.449, 4.397, 16.778], [8.386, 7.887, 18.717], [4.627, 0.989, 16.986], [8.862, 2.965, 13.815], [8.132, 10.415, 15.03], [8.447, 4.793, 11.708], [0.363, 8.605, 18.231], [4.502, 7.685, 14.117], [6.146, 5.09, 14.77], [6.206, 1.936, 16.147], [2.124, 4.129, 14.822], [10.246, 7.972, 13.405], [5.578, 0.816, 11.885], [6.285, 8.018, 11.889], [9.905, 9.715, 14.402], [8.332, 4.637, 14.606], [0.854, 0.112, 18.606]]}, "structure_after_r2SCAN": {"cell_angstrom": [10.5, 10.5, 28.0], "elements": "O O O O Si O O Si O O O Si O O Si O O Si O O O O O O O O O O Si O Si O Si O O Si O Si O O O O Si O Si O O Si O O Si Si Si O O Si O O O O O Si Si O Si Si O Si Si Si O O O O O O O O O O Hf Hf Hf Hf Hf O Hf O O Hf Hf O O O O O O O O Hf O O O Hf Hf O Hf O O Hf Hf O Hf O O Hf O O O O O O Hf O O Hf Hf Hf O O Hf Hf Hf O Hf O O O O O O O O O Sr O Mg Mg O O O Mg Mg O Mg O Sr O O Mg", "tags": "0100001010110000100011001011011001110111011010101010100011111110001101102121212122212111221212222211221212211112222121111221121121112222111112211111111111111111", "positions_angstrom": [[1.927, 1.31, 7.52], [10.149, 6.802, 14.873], [3.949, 4.829, 5.748], [0.362, 1.265, 5.399], [1.901, 1.433, 5.887], [4.692, 8.739, 5.264], [6.297, 4.863, 10.197], [2.369, 4.428, 5.878], [0.779, 9.376, 12.011], [0.579, 6.617, 7.322], [2.805, 5.984, 10.282], [6.842, 4.765, 11.712], [9.398, 4.539, 7.1], [5.057, 4.369, 7.949], [8.849, 8.543, 5.944], [2.846, 0.21, 5.372], [2.96, 9.837, 13.574], [0.757, 1.27, 8.636], [10.086, 7.746, 5.223], [2.122, 8.178, 5.743], [1.782, 8.216, 9.813], [0.352, 6.141, 11.61], [7.41, 8.107, 5.311], [7.438, 3.297, 8.325], [3.633, 8.091, 11.675], [5.612, 6.641, 6.558], [5.426, 2.458, 9.722], [1.951, 7.4, 13.736], [5.364, 5.053, 6.518], [0.923, 1.648, 12.121], [6.312, 1.845, 12.962], [6.166, 9.104, 7.382], [8.04, 3.655, 6.848], [3.244, 1.688, 10.877], [0.384, 5.021, 9.425], [8.543, 8.161, 9.139], [9.86, 1.13, 7.831], [0.706, 9.278, 10.39], [1.865, 3.958, 11.446], [0.922, 2.533, 9.614], [2.357, 2.89, 5.325], [9.733, 9.013, 9.858], [9.225, 6.295, 11.263], [6.804, 4.389, 6.037], [1.773, 2.403, 10.996], [1.598, 4.3, 7.334], [8.767, 7.464, 12.256], [5.981, 8.136, 6.075], [7.141, 8.64, 9.698], [1.528, 5.65, 5.124], [4.745, 1.233, 10.47], [9.491, 1.085, 6.244], [6.062, 3.754, 9.047], [8.904, 10.156, 5.793], [3.611, 9.394, 7.57], [0.962, 7.053, 5.805], [5.301, 1.934, 14.238], [4.498, 7.869, 9.307], [8.84, 6.627, 9.717], [1.154, 0.127, 9.67], [6.543, 3.299, 12.324], [8.687, 6.188, 15.226], [3.237, 8.244, 13.243], [8.875, 8.168, 7.518], [4.966, 9.235, 8.461], [0.256, 5.11, 7.837], [6.162, 5.811, 12.689], [1.391, 5.283, 10.659], [3.306, 9.262, 5.971], [3.189, 7.554, 10.197], [4.893, 10.44, 9.541], [8.444, 2.309, 6.024], [2.81, 6.973, 22.575], [2.403, 6.62, 16.771], [2.806, 1.724, 22.578], [6.215, 9.918, 14.746], [6.308, 9.413, 22.633], [9.105, 3.315, 18.301], [4.555, 1.763, 20.623], [1.223, 2.279, 17.622], [9.809, 5.602, 21.103], [4.558, 3.016, 22.207], [1.059, 8.265, 22.205], [8.079, 1.472, 18.445], [8.057, 8.266, 22.205], [3.425, 7.976, 18.653], [1.529, 7.33, 18.515], [9.656, 0.392, 18.997], [8.057, 1.766, 20.622], [1.058, 3.015, 22.206], [0.563, 4.067, 18.445], [2.809, 9.414, 22.637], [10.153, 5.839, 18.963], [1.06, 4.487, 20.817], [1.054, 1.764, 20.621], [2.808, 4.164, 22.635], [9.807, 6.97, 22.575], [8.055, 7.015, 20.62], [5.066, 6.205, 16.127], [1.525, 5.995, 15.182], [6.306, 6.972, 22.575], [9.808, 4.161, 22.628], [2.448, 5.395, 19.002], [2.81, 0.352, 21.108], [5.772, 8.091, 15.645], [6.308, 1.723, 22.578], [6.308, 5.602, 21.104], [3.117, 0.451, 18.895], [6.485, 2.848, 18.478], [7.494, 4.574, 17.78], [1.388, 2.842, 15.64], [8.058, 9.738, 20.817], [6.308, 0.352, 21.107], [9.809, 9.41, 22.628], [6.309, 4.164, 22.632], [4.246, 0.276, 15.0], [4.556, 7.013, 20.618], [6.677, 4.017, 16.12], [7.908, 1.059, 16.535], [4.066, 9.259, 16.31], [6.186, 0.361, 19.003], [4.558, 4.486, 20.818], [4.558, 8.264, 22.205], [6.229, 8.474, 17.592], [7.424, 7.187, 14.863], [8.058, 3.016, 22.206], [4.613, 9.531, 18.237], [4.59, 2.175, 18.528], [4.558, 9.736, 20.818], [4.003, 3.845, 17.723], [1.006, 0.365, 13.59], [4.257, 5.812, 17.9], [9.81, 0.352, 21.105], [1.062, 9.738, 20.819], [2.808, 5.601, 21.105], [8.058, 4.488, 20.816], [7.798, 1.518, 13.519], [6.132, 5.621, 18.839], [10.446, 2.161, 14.532], [8.493, 6.084, 16.851], [2.373, 1.185, 15.06], [9.808, 1.72, 22.578], [1.057, 7.013, 20.621], [0.596, 4.614, 16.564], [8.576, 8.14, 18.452], [4.787, 1.194, 16.799], [8.994, 3.144, 13.621], [8.237, 10.602, 14.827], [8.498, 4.848, 11.634], [0.548, 8.867, 17.966], [4.612, 7.868, 13.968], [6.24, 5.278, 14.616], [6.359, 2.146, 15.952], [2.256, 4.298, 14.601], [10.337, 8.08, 13.275], [5.612, 0.872, 11.843], [6.391, 8.213, 11.918], [9.984, 9.834, 14.292], [8.455, 4.816, 14.426], [1.056, 0.352, 18.348]]}, "run_times": ["melt and quench of 2 cells with the learned potential PET-MAD, 64 runs (160 atoms): 2,382 to 5,599 s each on 4 vCPUs (AMD EPYC, Intel Xeon).", "r²SCAN relaxation, 128 runs (160 atoms): 110 to 929 s each on 16 vCPUs (AMD EPYC, Intel Xeon).", "HSE06 single point, 4 runs (160 atoms): 426 to 671 s each on 16 vCPUs (AMD EPYC)."]}